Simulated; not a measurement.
{"step": "Sc(Me-amd)Cp2* → Sc(CH3NC(CH3)NCH2)Cp2* + H*", "abbreviations": {"Me-amd": "N,N'-dimethylacetamidinate, C4H9N2", "Cp": "cyclopentadienyl, C5H5"}, "face": "ScSi(010)", "about": "Part of a network of reactions for the thermal atomic layer deposition of ScSi on itself. The slab was cut from the crystal at rev-vdW-DF2's lattice (a = 3.975, b = 9.870, c = 3.658 Å), and is 7.6 Å thick, with its lowest 50% of atoms held and Sc and Si outermost. In rev-vdW-DF2 it had the lowest surface energy of 26 endings of 9 low-index faces that aren't polar, each in its smallest cell, at chemical potentials midway between those of the film's equilibria with its two neighbouring solids. In rev-vdW-DF2's tests of this slab with Cl, CO and an adatom, a finer k-mesh than the energies' moved an energy of adsorption by up to 0.01 eV (0.6%), a wider cell (where the site was the same) by 0.007 eV (0.3%), and more held layers by 0.02 eV (1.1%), where the percentages are of those energies' mean size. Its low work function can bring the program's warning of density in the vacuum, but 7.5 Å more vacuum moved the energies of HN(CH₃)₂, CH₃ and Br by at most 0.001 eV (0.1% of their binding).", "method": "Plane-wave PAW DFT in our DFT code. rev-vdW-DF2 made the structures and vibrations, from starts that learned potentials proposed, and r²SCAN+rVV10, optB88-vdW and RPBE are single points on those structures. optB88-vdW is close kin to rev-vdW-DF2, so their agreement shows little, and RPBE has no dispersion, so it binds large fragments too weakly. A star marks what is adsorbed. Each fragment is alone in its cell on a clean face, where a film that grows is crowded and rough. Energies are electronic, with no zero-point energy unless they say so. The slab is Sc44Si44, with its lowest 44 atoms held, in a cell of 1.60 nm² by 25 Å, with a dipole correction. Its k-mesh is 2×2 shifted for structures and 2×2 shifted for energies, which are extrapolated from a Gaussian smearing of 0.2 eV. Each energy had a search for lower electronic states. rev-vdW-DF2's also tested for a magnet, and the other methods have spin only where it found one. Wavenumbers are with the slab held still, so by the reduced mass the stretch of a bond to one of its atoms is too low, by up to about half where that atom is much the lighter. Reactants and products are each at their lowest found, and apart, from runs that aren't among those timed here. For a metal complex that any cycle doses, a whole silane, H2, O2, O3 and N2O, that is only among the forms in which it lands from the gas. Free molecules and solids were relaxed in rev-vdW-DF2 too, in cells and meshes of their own, and each method has one cutoff for them and the slab. Atoms count as bonded within 1.22 times the sum of their covalent radii plus 0.1 Å, and hollows of different stacking aren't told apart.", "search": "The learned potential PET-MAD began 18 scans and 40 guesses with the bonds half made, and refined the lowest, which it also tried at 24 other places. Another learned potential climbed from 32 copies of the lowest tops. DFT tried 1 of the lowest paths, and a lower one may exist. Moves between sites and conformers are taken to be faster than the step. One calculator jumped between all these structures, which is the likely cause of any warning on its trajectory's energy.", "known_errors": ["Against 15 barriers of small molecules on Ru, Rh, Ir and NiAl, derived from measurements (three are those of functionals that match molecular beams, one of them RPBE), the mean absolute error was 0.41 eV (46% of the mean size) in rev-vdW-DF2, 0.50 (55%) in r²SCAN+rVV10, 0.35 (39%) in optB88-vdW and 0.16 (18%) in RPBE. On average rev-vdW-DF2 put the 7 from the gas 0.56 eV (77%) too low, the 5 splittings on the surface 0.29 eV (31%) too low and the 3 recombinations 0.28 eV (22%) too high. In rev-vdW-DF2, 29 differences between them of over 0.2 eV (0.87 on average) were 58% off, and 86% had the right sign. So rev-vdW-DF2 missed our pass mark (0.2 eV and 25%, with differences under 50% off and 85% right in sign). RPBE met it. Trends between faces are barely tested. No measured case had a halogen, a precursor or a large ligand, or was on Mo or a silicide.", "In all 26 whole reactions that were checked against tabulated enthalpies (of metal halides, carbonyls and RuO₄), all four methods put the way from the gaseous precursor to the film too far uphill, by a mean 1.6 to 1.9 eV a molecule (47% to 57% of the mean size). Their spread doesn't show this error, and how it's shared among the steps is unknown.", "A random 162 steps were searched again on PET-MAD alone, about three times as hard and from another seed. In rev-vdW-DF2 its top was over 0.1 eV lower (about 14% of a typical barrier) in 24, and that much higher in 11. Only 10 of the lower ones were converged saddles that lead to the products, and those were at most 0.5 eV lower.", "As a test of the program alone, VASP made r²SCAN+rVV10 single points on the same structures for 1099 steps of smaller fragments without spin. Its barriers differed from our DFT code's by a mean 0.004 eV (0.6% of their mean size), and by at most 0.03."], "outcome": "The top is a saddle that was converged on DFT's forces, with a negative curvature along its mode. DFT relaxations from its two sides gave the structures before and after it. Those could stop at 0.05 eV/Å, so either may be a shelf and no true minimum.", "top_above_the_reactants_eV": {"rev-vdW-DF2": 1.04, "r²SCAN+rVV10": 1.14, "optB88-vdW": 1.07, "RPBE": 1.1, "range": "0.10 eV, 9% of their mean size (0.10 eV without RPBE)"}, "top_above_the_free_molecule_eV": {"rev-vdW-DF2": -1.58, "r²SCAN+rVV10": -1.53, "optB88-vdW": -1.73, "RPBE": 1.16, "range": "2.89 eV, 193% of their mean size (0.20 eV without RPBE)", "signs": "differ, but only by RPBE's"}, "reaction_energy_eV": {"rev-vdW-DF2": 0.1, "r²SCAN+rVV10": 0.09, "optB88-vdW": 0.07, "RPBE": -0.18, "range": "0.28 eV, 255% of their mean size (0.03 eV without RPBE)", "signs": "differ, but only by RPBE's"}, "rates": {"about": "By transition-state theory, at kT/h over the highest in free energy of the top and the two sides, with no tunnelling, diffusion or count of equivalent paths. Where two fragments meet, a constant is per site, and is to be multiplied by both coverages. The adsorbate's atoms vibrate harmonically on a rigid slab, with imaginary modes and those under 50 cm⁻¹ raised to that, which understates the entropy of what is loosely bound.", "°C": [200, 300, 400], "forward": {"rev-vdW-DF2_zero_point_change_to_the_top_eV": -0.19, "rev-vdW-DF2_prefactor_over_the_top_at_300_°C_per_s": "9.1e+12", "log10_rate_constant_per_s": {"rev-vdW-DF2": [3.8, 5.5, 6.6], "r²SCAN+rVV10": [2.7, 4.6, 5.9], "optB88-vdW": [3.5, 5.2, 6.4], "RPBE": [3.1, 4.9, 6.2], "range": [1.1, 0.9, 0.7], "range_without_RPBE": [1.1, 0.9, 0.7]}}, "backward": {"rev-vdW-DF2_zero_point_change_to_the_top_eV": 0.03, "rev-vdW-DF2_prefactor_over_the_top_at_300_°C_per_s": "1.9e+12", "log10_rate_constant_per_s": {"rev-vdW-DF2": [1.9, 3.8, 5.1], "r²SCAN+rVV10": [0.7, 2.7, 4.2], "optB88-vdW": [1.3, 3.2, 4.6], "RPBE": [-1.8, 0.7, 2.4], "range": [3.7, 3.1, 2.7], "range_without_RPBE": [1.2, 1.1, 0.9]}}, "from_the_gas": {"about": "Of an ideal gas that is trapped at every collision, and then either leaves or takes this step, on 15 sites a nm².", "collisions_per_site_and_s_at_10_Pa": [5000.0, 4500.0, 4200.0], "log10_chance_per_collision": {"rev-vdW-DF2": [0.0, 0.0, 0.0], "r²SCAN+rVV10": [0.0, 0.0, 0.0], "optB88-vdW": [0.0, 0.0, 0.0], "RPBE": [-19.6, -17.7, -16.3], "range": [19.6, 17.7, 16.3], "range_without_RPBE": [0.0, 0.0, 0.0]}}}, "in_rev-vdW-DF2": {"apart": {"Sc(Me-amd)Cp2*": "Sc to 4 Sc and 1 Si; N to 1 Sc (×2); C to 1 Sc (×5); H to 1 Sc; C to 2 Sc", "Sc(CH3NC(CH3)NCH2)Cp2*": "Sc to 4 Sc and 1 Si; C to 1 Sc (×7); N to 1 Sc (×2); H to 1 Sc", "H*": "H to 2 Sc"}, "along_the_path": {"before": {"eV_against_the_top_on_the_structures_mesh": -1.05, "parting_C2–H4_Å": 1.11, "bonded": "Sc to 4 Sc and 1 Si; N to 1 Sc (×2); C to 1 Sc (×5); H to 1 Sc; C to 2 Sc"}, "top": {"eV_against_the_top_on_the_structures_mesh": 0.0, "parting_C2–H4_Å": 1.71, "bonded": "Sc to 3 Sc and 1 Si; C to 1 Sc (×6); H to 1 Sc (×2); N to 1 Sc (×2); C to 2 Sc"}, "after": {"eV_against_the_top_on_the_structures_mesh": -0.65, "parting_C2–H4_Å": 2.72, "bonded": "Sc to 2 Sc and 1 Si; C to 1 Sc (×6); H to 2 Sc; N to 1 Sc; C to 2 Sc"}}, "at_the_top": {"bonds_to_the_slab_Å": {"Sc1–Si(s)": [2.75], "Sc1–Sc(s)": [3.26, 3.34, 3.63], "C2–Sc(s)": [2.47], "H4–Sc(s)": [1.97], "N6–Sc(s)": [2.29], "N12–Sc(s)": [2.2], "C23–Sc(s)": [2.65], "H24–Sc(s)": [2.27], "C27–Sc(s)": [2.64], "C29–Sc(s)": [2.68, 2.76], "C31–Sc(s)": [2.65], "C33–Sc(s)": [2.58], "C35–Sc(s)": [2.54]}, "own_bonds_Å": {"Sc1–N6": 2.22, "C2–N6": 1.4, "Sc1–C7": 2.41, "N6–C7": 1.38, "C7–C8": 1.5, "Sc1–N12": 2.34, "C7–N12": 1.38, "N12–C13": 1.46, "Sc1–C17": 2.48, "Sc1–C19": 2.51, "C17–C19": 1.43, "Sc1–C21": 2.58, "C19–C21": 1.42, "Sc1–C23": 2.56, "C21–C23": 1.42, "Sc1–C25": 2.51, "C17–C25": 1.41, "C23–C25": 1.42, "C27–C29": 1.41, "C29–C31": 1.43, "C31–C33": 1.4, "C27–C35": 1.42, "C33–C35": 1.43}, "bader_charge_e": -1.53, "bader_charges_e": {"Sc1": 1.51, "C2": 0.26, "N6": -1.3, "C7": 0.73, "C8": 0.02, "N12": -1.22, "C13": 0.32, "C17": -0.15, "C19": -0.15, "C21": -0.17, "C23": -0.26, "C25": -0.13, "C27": -0.12, "C29": -0.2, "C31": -0.12, "C33": -0.13, "C35": -0.23}, "work_function_eV": {"clean": 2.94, "with_it": 2.84}, "d_band_centre_of_the_bonded_atoms_when_clean_eV": 1.38, "largest_move_of_a_slab_atom_Å": 0.54, "wavenumbers_cm-1": "973i 59 67 73 78 91 107 113 132 137 160 164 179 185 193 194 209 219 227 241 256 267 291 326 337 343 356 389 412 454 514 578 585 586 589 599 704 736 750 751 757 771 778 803 813 818 820 830 848 856 869 885 942 960 980 991 1006 1013 1018 1041 1045 1051 1061 1071 1074 1115 1116 1120 1144 1182 1223 1233 1245 1312 1333 1338 1346 1352 1360 1362 1398 1405 1408 1416 1418 1422 1428 1430 1444 1452 2861 2877 2913 2934 2937 2965 2980 2988 3015 3043 3083 3106 3118 3123 3139 3151 3157 3204", "structure_Å": "Sc1 0.00 0.00 2.31; C2 3.43 -0.02 2.68; H3 3.45 0.96 3.15; H4 4.36 0.63 1.40; H5 4.15 -0.73 3.11; N6 2.16 -0.52 2.37; C7 1.63 -1.66 2.92; C8 2.29 -2.30 4.10; H9 1.59 -2.89 4.70; H10 2.76 -1.53 4.74; H11 3.10 -2.99 3.77; N12 0.61 -2.26 2.21; C13 -0.03 -3.40 2.88; H14 0.66 -4.26 2.95; H15 -0.88 -3.73 2.27; H16 -0.40 -3.16 3.89; C17 -1.22 -0.47 4.43; H18 -0.70 -1.03 5.20; C19 -1.23 0.95 4.29; H20 -0.72 1.65 4.94; C21 -2.06 1.28 3.20; H22 -2.35 2.27 2.85; C23 -2.54 0.06 2.63; H24 -3.38 -0.04 1.92; C25 -2.02 -1.01 3.40; H26 -2.24 -2.06 3.21; C27 2.39 3.27 2.56; H28 3.38 2.84 2.50; C29 2.08 4.63 2.30; H30 2.79 5.46 2.20; C31 0.69 4.82 2.56; H32 0.16 5.77 2.49; C33 0.14 3.60 2.96; H34 -0.88 3.45 3.26; C35 1.18 2.61 2.93; H36 1.17 1.64 3.43; Si(s) 0.27 0.38 -0.39; Sc(s) 2.98 -0.19 0.26; Sc(s) -2.35 0.80 0.08; Sc(s) 0.03 -2.39 0.10; Sc(s) 0.75 3.17 0.49; Sc(s) 3.53 5.10 0.01"}}, "notes": ["Whatever has over nine atoms other than H is in a wider cell than the rest. Each energy is taken against its own cell's clean slab.", "Past the top further bonds part, to give Sc(CH3NC(CH3)NCH2)(Cp)* + (Cp)* + H*, so the path doesn't end at the equation's products, and any backward rate follows only from detailed balance."], "doubts": ["Some of these results are doubtful; see the notes after them."], "notes_on_the_results": {"doubts": ["Sc(Me-amd)Cp2* has a ring that lies on the slab, and holds its Sc by only one carbon, so it's well on the way to splitting.", "Sc(CH3NC(CH3)NCH2)Cp2* has a ring that lies on the slab, and holds its Sc by only one carbon, so it's well on the way to splitting."]}, "run_times": ["a search for a fragment's poses with the learned potential PET-MAD (124 atoms): 2,016 s on 16 vCPUs (Intel Xeon).", "a search for a step's saddles with the learned potential PET-MAD (124 atoms): 1,299 s on 16 vCPUs (Intel Xeon).", "rev-vdW-DF2 search for a saddle and its ends in our DFT code, with the learned potential PET-MAD choosing the steps (124 atoms): 726 s on 16 vCPUs (AMD EPYC).", "rev-vdW-DF2 relaxation of a slab in our DFT code (88 atoms): 95 s on 16 vCPUs (Intel Xeon).", "rev-vdW-DF2 single point on a slab in our DFT code, with a search for lower electronic states, 3 runs (88 to 124 atoms): 84 to 279 s each on 16 vCPUs (AMD EPYC, Intel Xeon).", "r²SCAN+rVV10 single point on a slab in our DFT code, with a search for lower electronic states, 2 runs (88 to 124 atoms): 126 to 139 s each on 16 vCPUs (AMD EPYC).", "optB88-vdW single point on a slab in our DFT code, with a search for lower electronic states, 2 runs (88 to 124 atoms): 35 to 48 s each on 16 vCPUs (AMD EPYC, Intel Xeon).", "RPBE single point on a slab in our DFT code, with a search for lower electronic states, 2 runs (88 to 124 atoms): 42 to 49 s each on 16 vCPUs (AMD EPYC, Intel Xeon).", "searches for saddles and their ends with a learned potential, and not DFT (124 atoms): 28 s on one shared H100.", "rev-vdW-DF2 force constants of an adsorbate by finite differences in our DFT code, 6 runs (124 atoms): 817 to 2,497 s each on 16 vCPUs (AMD EPYC, Intel Xeon)."]}